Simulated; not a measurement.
{"formula": "WMoTeSeS2", "space_group": "P3m1", "property": "optical response and colour of a metal", "method": {"name": "r²SCAN+rVV10", "program": "dft", "known_error": "In our tests on 21 metals, its reflectance near 633 nm missed the measured one by 4 percentage points in the median, but by 19 to 28 in copper, TiN and AuAl₂, and in an earlier test by 38 in VN."}, "notes": ["The spectrum is that of independent particles, without local fields or spin–orbit coupling. The free electrons' damping isn't calculated, but taken as 0.1 eV. The transitions between bands are smeared by 0.1 eV, and their lifetimes, which would smooth peaks and dips, are left out.", "A reflectance is a flat surface's at normal incidence, and the colour is that of its mirror reflection in daylight. They and ε are means over polarisations. The film is free-standing and has that mean ε, and the sunlight is AM1.5G. The sphere is far smaller than the wavelength, and a value for a range is a mean over photon energy.", "Local fields would change ε most for light polarised perpendicular to its layers."], "caution": "Some of these results are doubtful; see the notes after them.", "values": {"unscreened_plasma_energy_of_free_electrons_eV": null, "polarisation_of_plasmon_and_onset": "none, as they are those of the mean ε", "lowest_plasmon_eV": null, "interband_onset_eV": 1.05, "reflectance_percent": {"450 nm": 44, "550 nm": 40, "633 nm": 40, "650 nm": 40}, "permittivity_at_633_nm": {"ε1": 17, "ε2": 8.0}, "interband_ε2": {"0.5 eV": 0.01, "0.75 eV": 0.02, "1 eV": 0.37, "1.25 eV": 4.1, "1.5 eV": 4.9, "2 eV": 8.2, "3 eV": 14, "5 eV": 13}, "colour_CIELAB": {"L*": 69, "a*": 1, "b*": -4, "C*": 4}, "sunlight_absorbed_by_an_opaque_piece_percent": 61, "daylight_through_a_10_nm_film_percent": 35, "width_of_hyperbolic_range_eV": 0.0, "absorption_of_a_small_sphere_in_water_um2_per_um3": {"400 to 700 nm": 5.3, "700 to 1350 nm": 0.99}, "mean_interband_ε2_from_800_to_2500_nm": 1.9}, "structure": {"cell": {"a": 3.285, "c": 26.227}, "sites": [["W", "1a", 0, 0, 0], ["W", "1a", 0, 0, 0.4762], ["Mo", "1b", "1/3", "2/3", 0.2342], ["Mo", "1b", "1/3", "2/3", 0.7424], ["Te", "1a", 0, 0, 0.67], ["Te", "1a", 0, 0, 0.8149], ["Se", "1b", "1/3", "2/3", 0.4125], ["Se", "1b", "1/3", "2/3", 0.54], ["S", "1a", 0, 0, 0.1762], ["S", "1a", 0, 0, 0.2922], ["S", "1b", "1/3", "2/3", 0.0582], ["S", "1b", "1/3", "2/3", 0.9418]], "relaxed_in": "r²SCAN+rVV10", "starting_structure": "a calculated one from the Alexandria database"}, "ground_state": {"method": "r²SCAN+rVV10", "program": "dft", "energy_above_hull_meV_per_atom": 74, "magnetic_order": "none"}, "notes_on_the_results": {"notes": ["In this method it is a semimetal, whose few free carriers depend on how the Fermi level is smeared. Their plasma energy comes out about 0.5 eV (0.6 across c and 0.0 along c), which is too rough to count as a value, and the plasmon gets none either.", "Up to 8 eV, the mean ε₂ of the transitions between bands has local peaks of 15 at 2.8 eV and 14 at 4.6 eV. It first reaches 1 at 1.05 eV.", "At 633 nm, by axis, ε is 19 + 11i across c and 12 + 1.6i along c. Depending on the polarisation, it reflects 44% across c and 31% along c, a contrast of 12 points by the unrounded values.", "The absorption of a small sphere of it in water has no strong, clear peak between 0.5 and 5 eV, but rises to 33 μm² per μm³ by 5 eV. The sphere's plasmon needs ε₁ near −3.5 and a small ε₂.", "From 6.35 eV to 8 eV, the highest that is looked at, ε₁ is negative for one polarisation and positive for another, and that is the widest of several such stretches. But to count as hyperbolic it has to be larger in size than ε₂ in both, and no such range is 0.05 eV wide. Within that stretch it comes nearest at 7.16 eV, where ε is −1.6 + 5.5i across c and 2.0 + 7.5i along c.", "The remaining notes are on the crystal's structure and ground state.", "Another structure of this formula, one from the Materials Project in space group P3m1 too but with its atoms arranged differently, lies 15 meV per atom below the crystal.", "The ground state's bands, in r²SCAN+rVV10, touch or overlap only slightly, and that functional can close a real gap."]}, "run_times": {"this_property": ["r²SCAN+rVV10 single point with independent-particle optics (12 atoms, 338 k-points, 91 empty bands, k·p interpolation between the k-points): 33 min on 16 vCPUs (AMD EPYC)."]}}